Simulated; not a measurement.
{"formula": "HfCoZnAl", "space_group": "F-43m", "property": "optical response and colour of a metal", "method": {"name": "r²SCAN", "program": "dft", "known_error": "In our tests on 21 metals, its reflectance near 633 nm missed the measured one by 4 percentage points in the median, but by 19 to 28 in copper, TiN and AuAl₂, and in an earlier test by 38 in VN."}, "notes": ["The spectrum is that of independent particles, without local fields or spin–orbit coupling. The free electrons' damping isn't calculated, but taken as 0.1 eV. The transitions between bands are smeared by 0.1 eV, and their lifetimes, which would smooth peaks and dips, are left out.", "A reflectance is a flat surface's at normal incidence, and the colour is that of its mirror reflection in daylight. They and ε are means over polarisations. The film is free-standing and has that mean ε, and the sunlight is AM1.5G. The sphere is far smaller than the wavelength, and a value for a range is a mean over photon energy. The dip is the lowest clear local minimum from 390 to 750 nm, and its place is only rough.", "These are the figures of the magnetic order that is given, and can change much with that order. The plasma energy and colour can be far off if the moments are false. Its magnetic order, with its orbitals, has less symmetry than the structure, and so adds to any difference between polarisations. Domains, or warmth, would average that part out.", "The lowest plasmon is taken as the first energy at which ε₁ rises through zero with an ε₂ under 2, or under 5 if that zero is sharp. The strongest peak of energy loss can lie far higher. Over 8 eV ε₁ often grazes zero, so the plasmon can be many eV wide, and another zero could have counted. Its energy hasn't been tested against measurement.", "The remaining notes are on the crystal's structure and ground state.", "r²SCAN puts the magnetic metals Cr, Fe and Co too low in energy beside many of their compounds, so one that has been made can seem unstable, most of all where that element is among its competing phases.", "r²SCAN can give a metal moments that are too large, or that the real one lacks, and can choose the wrong order."], "caution": "The crystal's structure or ground state is in some doubt; see the notes after the results.", "values": {"unscreened_plasma_energy_of_free_electrons_eV": 1.69, "polarisation_of_plasmon_and_onset": "in the direction in which the crystal conducts best", "lowest_plasmon_eV": 17.1, "interband_onset_eV": null, "reflectance_percent": {"450 nm": 47, "550 nm": 50, "633 nm": 49, "650 nm": 49}, "permittivity_at_633_nm": {"ε1": 7.7, "ε2": 20}, "dip_in_reflectance": {"wavelength_nm": 430, "reflectance_percent": 46}, "interband_ε2": {"0.5 eV": 42, "0.75 eV": 21, "1 eV": 24, "1.25 eV": 41, "1.5 eV": 37, "2 eV": 20, "3 eV": 19, "5 eV": 12}, "colour_CIELAB": {"L*": 76, "a*": -2, "b*": 2, "C*": 3}, "sunlight_absorbed_by_an_opaque_piece_percent": 46, "daylight_through_a_10_nm_film_percent": 22, "width_of_hyperbolic_range_eV": null, "absorption_of_a_small_sphere_in_water_um2_per_um3": {"400 to 700 nm": 11, "700 to 1350 nm": 3.4}, "mean_interband_ε2_from_800_to_2500_nm": 31}, "structure": {"cell": {"a": 6.16}, "sites": [["Hf", "4a", 0, 0, 0], ["Co", "4c", 0.25, 0.25, 0.25], ["Zn", "4d", 0.75, 0.75, 0.75], ["Al", "4b", 0.5, 0.5, 0.5]], "relaxed_in": "r²SCAN", "starting_structure": "a calculated one from the Open Quantum Materials Database"}, "ground_state": {"method": "r²SCAN", "program": "dft", "energy_above_hull_meV_per_atom": 110, "magnetic_order": "antiferromagnetic"}, "notes_on_the_results": {"notes": ["The free electrons' plasma energy is 1.69 eV (1.8 at 45° from c, 1.8 at 35° from a and 1.4 at 55° from b). The plasmon is given for light polarised in the direction in which the crystal conducts best. That polarisation's ε₁ first rises through zero at 0.19 eV, but with an ε₂ of 52 that is too damped to count as a plasmon. The lowest zero that is sharp, or has little loss, is the plasmon at 17.10 eV.", "Up to 8 eV, the mean ε₂ of the transitions between bands has local peaks of 43 at 0.5 eV and 39 at 1.3 eV. For light polarised in the direction in which the crystal conducts best, the ε₂ of the transitions between bands is already over 1 at 0.3 eV, the lowest energy that is looked at, so no onset is given. A clear window, in which it stays under 1 just above the plasmon, is looked for only where the plasmon lies under 5 eV.", "The absorption of a small sphere of it in water has no strong, clear peak between 0.5 and 5 eV, but rises to 43 μm² per μm³ by 5 eV. The sphere's plasmon needs ε₁ near −3.5 and a small ε₂.", "From 3.79 eV to 4.11 eV, ε₁ is negative for one polarisation and positive for another, and that is the widest of several such stretches. But to count as hyperbolic it has to be larger in size than ε₂ in both, and no such range is 0.05 eV wide. Within that stretch it comes nearest at 3.90 eV, where ε is −1.1 + 17i at 37° from c and 1.1 + 17i at 55° from c.", "The order of its spins splits polarisations that the structure makes alike, so its contrast between polarisations and any hyperbolic range may owe something to that order, and aren't given as values.", "The remaining notes are on the crystal's structure and ground state.", "In its magnetic order, a distortion strains the crystal by up to 0.3% and shifts atoms by up to 0.01 Å, which is averaged out in the structure that is given."]}, "run_times": {"this_property": ["r²SCAN single point with independent-particle optics (8 atoms, 864 k-points, 116 bands, k·p interpolation between the k-points, spin-polarised): 57 s on 16 vCPUs (AMD EPYC)."]}}